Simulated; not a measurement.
{"formula": "MnI2", "space_group": "P-3m1", "property": "relaxed structure and ground state", "method": {"name": "r²SCAN+D4", "program": "dft", "in_general": "The crystal is relaxed with density functional theory in a plane-wave PAW code, using r²SCAN+D4, with spin. That is r²SCAN, a meta-GGA functional, with the D4 correction for dispersion forces. DFT starts from a learned potential's guess (PET-MAD or PET-OMat) where that lies near the starting structure, and from the starting structure too where the guess goes far. A few collinear magnetic orders are tried wherever a moment survives, and the relaxation keeps the starting symmetry unless such an order lowers it. All this is at 0 K, for perfectly ordered crystals, without zero-point energy, spin–orbit coupling or a Hubbard U. D4 adds an attraction between pairs of atoms, whose strength goes by their elements, their numbers of neighbours and their estimated charges, and a term for triples. For many elements the pairs' strength can change abruptly with the number of neighbours, which put steps of up to 40 meV per atom in the energies of their measured crystals as we scaled the cells. Such steps turned up with Be, Na, Mg, K, Ca, Cr, Mn, Fe, Co, Ni, Rb, Sr, Tc, Ru, Pd, In, Sn, Cs, Ba, Eu, Re, Os, Tl and Pb, though seldom with some of them. Smaller ones, of up to about 7 meV per atom, also turned up with some of the other elements, most often Mo and W.", "caveats": ["Spin–orbit coupling, which is left out, may narrow this gap. In our tests on 207 iodides, pooled over methods from PBE and r²SCAN to hybrids and G₀W₀, it took 0.2 eV off the gap in the median, and up to 0.5."]}, "notes": ["The dispersion term of r²SCAN+D4 can change abruptly with an atom's number of neighbours. As we scaled measured crystals' cells, this put steps of up to 36 meV per atom in the energies of some with Mn. We didn't check this crystal or its elements' references for such a step. One could make its cell and energy wrong."], "structure": {"cell": {"a": 4.13, "c": 6.906}, "sites": [["Mn", "1a", 0, 0, 0], ["I", "2d", "1/3", "2/3", 0.2397]], "relaxed_in": "r²SCAN+D4", "starting_structure": "a calculated one from the Materials Project", "before_relaxation": {"space_group": "P-3m1", "cell": {"a": 4.169, "c": 7.146}, "sites": [["Mn", "1a", 0, 0, 0], ["I", "2d", "1/3", "2/3", 0.2309]]}}, "values": {"volume_Å3_per_atom": 34.01, "density_g_per_cm3": 5.03, "formation_energy_eV_per_atom": -0.837, "band_gap_eV": 2.51, "least_direct_gap_eV": 2.57, "magnetic_order": "antiferromagnetic", "net_spin_moment_μB_per_formula_unit": 0.0, "largest_atomic_spin_moment_μB": 4.54}, "measured": ["Measured at an unlisted temperature: a = 4.160 Å and c = 6.820 Å (Wyckoff, Crystal Structures, volume 1, 1963; COD 9009110). The relaxed volume is 0.2% smaller. Only the cell is compared, since that entry's coordinates are uncertain."], "notes_on_the_results": {"notes": ["Relaxed MnI₂: space group P-3m1, 3 atoms in the primitive cell, 34.01 Å³ per atom, 5.03 g/cm³", "Neighbours: Mn has 6 I at 2.90 Å [MnI₆ octahedron]. I has 3 Mn at 2.90 Å.", "The strongest bonds, judged by their lengths, form layers, and the shortest contact between those is I–I at 4.31 Å.", "Formation energy: −0.837 eV per atom, from antiferromagnetic δ-Mn (space group Im-3m, not its usual form) and solid I₂ (space group Cmce).", "Magnetism: antiferromagnetic, with no net moment. Spins are opposed in 2/3 of the Mn–Mn pairs at 4.13 Å. The moments within atomic spheres, whose radii are about 0.4 of each atom's shortest bond and so grow with it, are Mn ±4.54 μB.", "This is the lowest state found from six collinear starts. On the structure relaxed from parallel spins, rougher runs with fewer k-points give the states these energies in meV per Mn, by the share of Mn–Mn pairs that are opposed: this order (2/3 at 4.13 Å, all at 6.91 Å and 1/3 at 7.16 Å), −3.2; 2/3 at 4.13 Å, none at 6.91 Å and 1/3 at 7.16 Å, −3.1; none at 4.13 Å, all at 6.91 Å and none at 7.16 Å, −2.1; 2/3 at 4.13 Å, none at 6.91 Å and 2/3 at 7.16 Å, −2.1; parallel, 0. With each relaxed and with the full k-points, this state lies 3.3 meV per Mn below parallel spins. In the rougher runs, another order has nearly this one's energy, and a gap in r²SCAN+D4 that is about 0.4 eV narrower. The list leaves out further states, from −1.5 up.", "Band gap (r²SCAN+D4): 2.51 eV, indirect. The least direct gap is 2.57 eV. That is in the zone of the magnetic cell, which is 4 times as large as the crystal's primitive cell and folds its bands. Spin–orbit coupling, which is left out, may narrow this gap. In our tests on 207 iodides, pooled over methods from PBE and r²SCAN to hybrids and G₀W₀, it took 0.2 eV off the gap in the median, and up to 0.5."]}, "run_times": {"this_calculation": ["r²SCAN+D4 single point, 10 runs (spin-polarised): from 3 s (3 atoms, 72 k-points, light settings) to 14 s (12 atoms, 36 k-points, light settings) on 4 vCPUs, summing to 62 s.", "r²SCAN+D4 relaxation, 3 runs (3 atoms, spin-polarised): from 9 s (144 k-points, 6 steps) to 11 s (576 k-points, 4 steps) on 4 vCPUs (AMD EPYC), summing to 30 s.", "r²SCAN+D4 relaxation, 2 runs (spin-polarised): 14 s (12 atoms, 144 k-points, 4 steps) and 18 s (6 atoms, 288 k-points, 6 steps) on 16 vCPUs.", "r²SCAN+D4 single point with band energies, 4 runs (12 atoms, 144 k-points, spin-polarised): from 17 s (bands at 33 k-points) to 33 s (bands at 66 k-points) on 16 vCPUs, summing to 89 s.", "Together these used 38 vCPU-minutes."]}}